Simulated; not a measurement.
{"formula": "Pt4Cu5Ge", "space_group": "P-1", "property": "plasma frequency and Fermi velocity", "method": {"name": "r²SCAN", "program": "The DFT code and BoltzTraP2 26.3.1", "known_error": "In our tests on 28 metals, its plasma frequencies missed the measured ones by 13% in the median and were mostly too high, most of all in the magnets Fe and FeSn, at 1.7 and 2.6 times the measured."}, "notes": ["BoltzTraP2 interpolated the bands from 6139 irreducible k-points. The sums over the Fermi surface are at 300 K, without spin–orbit coupling. The plasma frequency is Drude's, unscreened. All electrons are taken to have one mean free path λ, which isn't calculated. Correlations that make electrons heavier are left out."], "structure": {"cell": {"a": 4.454, "b": 5.304, "c": 6.107, "alpha": 75.86, "beta": 74.29, "gamma": 79.17}, "sites": [["Pt", "2i", 0.1804, 0.789, 0.6139], ["Pt", "2i", 0.3774, 0.6044, 0.1973], ["Cu", "1a", 0, 0, 0], ["Cu", "2i", 0.2196, 0.2825, 0.5989], ["Cu", "2i", 0.4144, 0.0839, 0.2031], ["Ge", "1c", 0, 0.5, 0]], "relaxed_in": "r²SCAN", "starting_structure": "a calculated one from the Alexandria database"}, "values": {"plasma_frequency_eV": 5.3, "rms_fermi_velocity_1e5_m_per_s": 7.15, "resistivity_times_mean_free_path_1e-16_ohm_m2": 13.2, "lowest_plasma_frequency_eV": 4.4, "highest_plasma_frequency_eV": 6.45, "resistivity_times_mean_free_path_along_best_axis_1e-16_ohm_m2": 9.16, "resistivity_times_mean_free_path_along_worst_axis_1e-16_ohm_m2": 17.4}, "ground_state": {"method": "r²SCAN", "program": "dft", "energy_above_hull_meV_per_atom": 6, "magnetic_order": "none"}, "notes_on_the_results": {"notes": ["The plasma frequency is 6.45 eV at 21° from a, 4.81 at 9° from the normal to the ab plane and 4.40 at 14° from [1−10], with a root mean square of 5.30. On their own k-mesh, these sums have 0.28 states per eV and atom at the Fermi level.", "The resistivity times λ is 9.16 × 10⁻¹⁶ Ω m² at 22° from a, 16.5 at 10° from the normal to the ab plane and 17.4 at 14° from [1−10], with a harmonic mean of 13.2."]}, "run_times": {"this_property": ["r²SCAN single point with band energies, 15 runs (10 atoms, 378 k-points): from 20 s (bands at 309 k-points) to 36 s (bands at 877 k-points) on 16 vCPUs (AMD EPYC), summing to 6.8 min.", "BoltzTraP2, band interpolation and Boltzmann transport, 3 runs (10 atoms, 5 bands): from 5 s (309 irreducible k-points) to 29 s (2,146 irreducible k-points) on 4 vCPUs (AMD EPYC), summing to 40 s.", "BoltzTraP2, band interpolation and Boltzmann transport (10 atoms, 5 bands, 6,139 irreducible k-points): 85 s on 32 vCPUs (AMD EPYC).", "Together these used 2.6 vCPU-hours."]}}